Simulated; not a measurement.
{"formula": "CdZn3O4", "space_group": "Pmn2_1", "property": "second-order optical susceptibility", "method": {"name": "r²SCAN perturbation theory to third order, for the electrons at low frequency with the ions held", "program": "The DFT code, with our own scripts for the figures over directions", "known_error": "In our tests on CdTe, ZnGeP₂, GaAs and ZnO, whose gaps in r²SCAN are under 1.5 eV, the largest entries were 1.2, 1.2, 1.35 and 3.2 times those measured with infrared light (ZnO's by Zu et al., arXiv:2304.14532), and a smaller entry was far rougher."}, "notes": ["The response has local fields but no excitons, and keeps r²SCAN's own gap, which is about 0.8 eV on its k-mesh, though a mesh can miss the band edges.", "d is half of χ⁽²⁾, in Voigt's notation with x, y and z along a, b and c. Symmetry, and Kleinman's at low frequency, gives the entries that aren't listed, and all change sign in the inverted crystal.", "A powder's d is Kurtz and Perry's root mean square over orientations, which ignores phase matching. The largest d is a size, without its sign.", "Miller's ratio is the powder's d over the cube of the mean linear susceptibility.", "r²SCAN can make the gap of an oxide of Zn far too narrow and the electrons' response too large, as in our tests it made ZnO's d₃₃ three times what Zu et al. (arXiv:2304.14532) measured.", "The remaining notes are on the crystal's structure and ground state.", "The gap of an oxide of Zn, Cd, In or tetravalent Sn in r²SCAN is often half the real one."], "caution": "The crystal's structure or ground state is in some doubt; see the notes after the results.", "structure": {"cell": {"a": 6.657, "b": 5.757, "c": 5.338}, "sites": [["Cd", "2a", 0, 0.1637, 0], ["Zn", "2a", 0, 0.8226, 0.4986], ["Zn", "4b", 0.2486, 0.3361, 0.5005], ["O", "2a", 0, 0.1585, 0.583], ["O", "2a", 0, 0.8025, 0.129], ["O", "4b", 0.2325, 0.6545, 0.6319]], "relaxed_in": "r²SCAN", "starting_structure": "a calculated one from the Alexandria database"}, "values": {"powder_d_pm_per_V": 24.0, "largest_d_with_pump_and_harmonic_polarised_alike_pm_per_V": 46.4, "light_polarised_for_that_d": "along c", "d_pm_per_V": {"d33": 46.4, "d31": -21.1, "d32": -21.1}, "refractive_indices_for_light_polarised": {"along a": 2.234, "along b": 2.231, "along c": 2.234}, "miller_ratio_pm_per_V": 0.379}, "ground_state": {"method": "r²SCAN", "program": "dft", "energy_above_hull_meV_per_atom": 25, "magnetic_order": "none"}, "notes_on_the_results": {"notes": ["The remaining notes are on the crystal's structure and ground state.", "Learned potentials relaxed some other structures of this formula and put them higher, and DFT didn't calculate them, so one may still be lower."]}, "run_times": {"this_property": ["r²SCAN DFPT Raman tensors and χ⁽²⁾ with their ground state (16 atoms, 80 k-points, 1,320-point k-mesh for the density and further k-points of its own for the field's response): 52 min on 16 vCPUs (AMD EPYC)."]}}